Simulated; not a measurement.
{"formula": "Ag2Al2TeS3", "space_group": "C2", "property": "point defect", "of": {"defect": "Te vacancy"}, "method": {"name": "r²SCAN supercell at one k-point, searched from several starting structures in PBEsol, corrected for its size, and set against HSE06's band edges", "program": "VASP 6.6.1, with our DFT code for the band edges and the permittivity, and pydefect 0.10.1 for the correction", "known_error": "Seven anion vacancies' levels were 0.6 eV from measured ones on average; formation energies were 0.5 eV off for Schottky and Frenkel pairs, nearly all in halides, and a like calculation of neutral oxygen vacancies was 0.8 eV off."}, "notes": ["Charges from +2 to −4 were calculated, in a supercell of 48 atoms whose images lie 10.7 Å apart. There, at one mean-value k-point, away from Γ, VASP relaxed 21 defect structures with PBEsol, and then, with r²SCAN, the best at each charge that the defect held. A relaxation stops, often at its first step in the second functional, once it is predicted to gain under 4 meV more in the first or 8 meV in the second, and that gain is counted. One that runs out of steps may have up to 50 meV left. The size correction (after Kumagai and Oba) uses a static permittivity of 8.0 to 8.7 by axis.", "The remaining notes are on the crystal's structure and ground state.", "r²SCAN puts Cu's and Ag's filled d levels too high, so such a compound's gap is typically 0.6 to 1.1 eV too narrow, and can close."], "caution": "Some of these results are doubtful; see the notes after them.", "values": {"host_band_gap_eV": 2.6, "stable_charges": [2, 0, -1, -2], "transition_levels": [{"charges": "+2/0", "above_valence_band_eV": 0.94, "below_conduction_band_eV": 1.66}, {"charges": "0/-1", "above_valence_band_eV": 1.93, "below_conduction_band_eV": 0.67}, {"charges": "-1/-2", "above_valence_band_eV": 2.31, "below_conduction_band_eV": 0.29}], "formation_energy_with_fermi_level_at_valence_band_top_eV": {"+2": 0.35, "+1": 1.98, "0": 2.22, "-1": 4.15, "-2": 6.45}, "formation_energy_with_fermi_level_in_mid_gap_eV": 2.22, "growth_for_these_energies": {"favours_the_defect": "most", "chemical_potentials_from_elements_at_0_K_eV": {"Te": -0.31}, "in_equilibrium_with": ["the phases into which the crystal would decompose, in its place", "elemental Ag", "solid Ag₂Te from our own calculations"]}, "opposite_growth": {"chemical_potentials_from_elements_at_0_K_eV": {"Te": 0.0}, "in_equilibrium_with": ["the phases into which the crystal would decompose, in its place", "elemental Te"], "adds_to_formation_energy_eV": 0.31}, "unpaired_electrons": {"+2": 0, "0": 0, "-1": 1, "-2": 0}, "capture_of_a_carrier": {"charge_before": -1, "captures": "hole", "zero_phonon_line_eV": 1.93, "relaxation_energy_eV": 0.39, "mean_phonon_energy_meV": 27, "huang_rhys_factor": null, "classical_barrier_to_nonradiative_capture_eV": 1.55, "emission_peak_if_radiative_eV": 1.54, "emission_width_at_300_K_eV": 0.35}}, "structure": {"cell": {"a": 12.043, "b": 5.796, "c": 6.028, "beta": 117.45}, "sites": [["Ag", "4c", 0.1412, 0, 0.8708], ["Al", "4c", 0.1313, 0.544, 0.3967], ["Te", "2a", 0, 0.3008, 0], ["S", "2b", 0, 0.7446, 0.5], ["S", "4c", 0.2496, 0.2874, 0.6989]], "relaxed_in": "r²SCAN", "starting_structure": "a calculated one from the Open Quantum Materials Database"}, "ground_state": {"method": "r²SCAN", "program": "our DFT code", "energy_above_hull_meV_per_atom": 49, "magnetic_order": "none"}, "notes_on_the_results": {"notes": ["Aligned by the mean electrostatic potential, HSE06's valence-band top lies 0.45 eV below r²SCAN's, and its conduction-band bottom 0.09 eV above r²SCAN's, whose gap is 2.06 eV with the supercell's settings. These values leave out spin–orbit coupling, which narrows the ground state's gap by 0.05 eV. Unless it is said below, a deep level stays put while those edges move, so its depth changes by that edge's shift.", "The level (+2/0) takes more than one electron at once (negative U), and there the charge +1 lies 0.69 eV higher.", "At a charge of +2, its 2 nearest Al (at first 2.59 Å away) move about 0.75 Å outwards, and its 2 nearest Ag (at first 2.79 Å away) move about 0.45 Å outwards. At a charge of 0, one Ag atom nearby moves 1.9 Å towards the site, and then has 1 S at 2.65 Å, 2 Ag at 2.67 to 3.01 Å and 2 Al at 2.81 Å, while one other Ag atom moves 1.9 Å towards the site. At a charge of −1, with one unpaired electron and 50% of the atoms' spin on two Ag and two Al, one Ag atom nearby moves 2.0 Å towards the site, and then has 2 Al at 2.58 to 2.77 Å, 2 Ag at 2.72 to 2.96 Å and 1 S at 2.87 Å, while one other Ag atom moves 1.6 Å towards the site. At a charge of −2, one Ag atom nearby moves 2.3 Å, into the empty site, and then has 2 Al at 2.52 to 2.58 Å and 2 Ag at 2.65 to 2.68 Å, while one other Ag atom moves 1.6 Å.", "These energies put the crystal 49 meV per atom above its competing phases of other formulas, so it is taken as level with them, which narrows the chemical potentials' range or fixes them.", "At a charge of −1 the defect can capture a hole from the valence-band top, which frees 1.93 eV. The atoms then move, by 8.2 amu^½ Å in mass-weighted distance, and give 0.39 eV to phonons, so the emission peaks at 1.54 eV. Of that relaxation, 0.09 eV is the correction for the cell's size, mostly for the ions' polarisation beyond it. The motion and its forces are only those within the cell. By the forces that set off that motion, the phonons' mean energy is 27 meV, and so the Huang–Rhys factor is 14. That makes the band 0.24 eV wide at half its height in the cold, and 0.35 eV at 300 K. The two states' parabolas cross 1.5 eV up, which is the classical barrier to capture without light. Any error in HSE06's gap passes into these energies. Stiff modes rule the phonons' mean energy, and far softer ones the atoms' motion, so that Huang–Rhys factor can't be trusted. In our tests in GaN, this method's emission peaks were 0.15 to 0.9 eV too low.", "That near the conduction-band bottom, and at so high a charge, (−1/−2) may not lie in the gap at all, given the error of the correction for the cell's size.", "With the Fermi level at the valence-band top, the formation energy is 10.29 eV at a charge of −3 and 14.23 eV at −4. By these runs those charges are never stable, and in a larger cell the defect may not keep them.", "At a charge of −2 it has in effect become Ag on Te's site beside a vacancy of Ag. No barrier to that change was calculated, so a plain vacancy may persist, with other levels. Only the nearest neighbours are listed, so longer bonds may be left out. HSE06 often makes so wide a gap too narrow, by a few tenths of an eV or, in the widest, by over 2 eV, so levels may lie further from one edge or both than is given, and one just inside the true gap may be missed. The edges' error also passes into the formation energies of charged states, and of those with a shallow or localised carrier."]}, "run_times": {"this_property": ["Our DFT code, r²SCAN single point (8 atoms, 60 k-points): 9 s on 4 vCPUs (AMD EPYC).", "Our DFT code, HSE06 single point with band energies (8 atoms, 60 k-points, bands at 3 k-points): 64 s on 16 vCPUs (AMD EPYC).", "Our DFT code, r²SCAN single point with band energies (8 atoms, 5×5×5 k-mesh, bands at 4 k-points): 18 s on 4 vCPUs (AMD EPYC).", "Our DFT code, r²SCAN DFPT Γ-point phonons, permittivity and Born charges with their ground state (8 atoms, 96 k-points, further k-points of its own for the field's response): 30 s on 16 vCPUs (AMD EPYC).", "pydefect, finite-size charge corrections, 25 runs: 2 to 3 s each on 4 vCPUs (AMD EPYC), summing to 63 s.", "Its runs, timed or not, include those on the perfect crystal, and any on an element, but not those behind its hull of competing phases."]}}